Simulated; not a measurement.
{"formula": "V4ZnSnC2", "space_group": "P-6m2", "property": "magnetic ground state among collinear orders", "method": {"name": "r²SCAN", "program": "dft", "known_error": "On metals of V to Ni other than oxides and halides in our tests, it told rightly whether a magnet has a net moment or is an antiferromagnet in 82 of 96, made strong magnets' net moments 14% too large on average, and gave moments to 13 of 22 that have no magnetic order. Its competing phases and elements may have used any of our builds. Put on one zero, their energies agreed within 0.13 meV per atom in nine of ten, but about one magnetic run in fifty ended in another state."}, "notes": ["The moments are spins alone, and a site's is that within a sphere whose radius is about 0.4 of its atom's shortest bond.", "A label such as V1 counts that element's sites, in the structure's order.", "The values with spin–orbit coupling rest on a further run, with no atom moved and the spins started along c. All the others leave it out.", "r²SCAN puts grey tin, the reference for Sn, about 0.1 eV per atom too far below white tin, the metal (against the real difference in Mehl et al., arXiv:2010.07168). So a metal's formation energy can be about 0.1 eV too high for each Sn atom, as our fit to measured intermetallics also finds, with a wide scatter. That changes its energy above the hull only where elemental Sn is a competing phase.", "Plain r²SCAN's moments in the antiferromagnetic metals that we tested were about right where the measured ones are large, but 1 to 2 μB too high where those are about 2 μB or less. Plain r²SCAN also gives moments, small or large, to many metals that have no magnetic order."], "caution": "Some of these results are doubtful; see the notes after them.", "structure": {"cell": {"a": 2.998, "c": 13.032}, "sites": [["V", "2g", 0, 0, 0.3255], ["V", "2h", "1/3", "2/3", 0.1633], ["Zn", "1a", 0, 0, 0], ["Sn", "1d", "1/3", "2/3", 0.5], ["C", "2i", "2/3", "1/3", 0.2425]], "relaxed_in": "r²SCAN", "starting_structure": "a calculated one from the Open Quantum Materials Database"}, "values": {"magnetic_order": "antiferromagnetic", "kind_of_order_is_decided_in_this_method": true, "net_moment_μB_per_formula_unit": 0.0, "site_moments_μB": {"V1": [0.58, -0.58], "V2": [0.39, -0.39]}, "with_spin_orbit": {"sizes_of_spin_moments_μB": {"V": {"from": 0.38, "to": 0.58}}}, "without_it_on_the_same_k_points": {"sizes_of_spin_moments_μB": {"V": {"from": 0.39, "to": 0.58}}}, "list_of_orders": [{"order": "the ground state's order (spins opposed in 1/3 of the V1–V2 pairs at 2.72 Å and all of the V2–V2 pairs at 4.26 Å)", "energy_meV_per_magnetic_atom": -5.5}, {"order": "spins opposed in 1/3 of the V1–V2 pairs at 2.72 Å and none of the V2–V2 pairs at 4.26 Å (0.3 μB on V)", "energy_meV_per_magnetic_atom": -2.8}, {"order": "no moments", "energy_meV_per_magnetic_atom": 0}]}, "ground_state": {"method": "r²SCAN", "program": "dft", "energy_above_hull_meV_per_atom": 51}, "notes_on_the_results": {"notes": ["By their coarse meshes of k-points, the list's energies can be several meV off.", "Spins are opposed in 1/3 of the V1–V2 pairs at 2.73 Å and in 2/3 of the V1–V1 pairs at 3.00 Å. DFT often gives a metal weak moments that the real one lacks, so this one's may not be real.", "This is the lowest state found from 20 collinear starts. The list's distances and energies, per V, are from rougher runs with fewer k-points, on the structure relaxed from parallel spins. With the two compared states relaxed and with the full k-points, this state lies 7.5 meV per V below the state without moments."]}}